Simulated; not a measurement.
{"formula": "V6Mn5Ir", "space_group": "Immm", "property": "Mössbauer parameters", "of": {"nucleus": "193Ir"}, "method": {"name": "r²SCAN", "program": "dft", "known_error": "These runs use the DFT code's usual PAW data, as the ground state did."}, "notes": ["The hyperfine field rests on the calculated magnetic order, leaves out its orbital and dipolar parts, which can be as large, and isn't given as a value. It has hardly been tested at this nucleus, and may be several times off.", "Spin–orbit coupling is left out, which can move the gradients at and beside Ir. In our tests it moved some heavy elements' by next to nothing, and Bi's in Bi₂Se₃ by over half.", "The gradients are those of the magnetic state, whose order, uneven filling of the orbitals or slight distortion can give a site a gradient or an asymmetry that the structure's symmetry forbids.", "Where the asymmetry is near 1, the signs and Vzz's axis say little.", "The remaining notes are on the crystal's structure and ground state.", "r²SCAN can give a metal moments that are too large, or that the real one lacks, and can choose the wrong order.", "r²SCAN's large moments on V made several metals' volumes over 5% too large in our tests."], "structure": {"cell": {"a": 4.251, "b": 6.004, "c": 12.742}, "sites": [["V", "4g", 0, 0.2476, 0], ["V", "8l", 0, 0.2509, 0.333], ["Mn", "2b", 0, 0.5, 0.5], ["Mn", "4i", 0, 0, 0.167], ["Mn", "4j", 0.5, 0, 0.3333], ["Ir", "2c", 0.5, 0.5, 0]], "relaxed_in": "r²SCAN", "starting_structure": "a calculated one from the Alexandria database"}, "values": {"sites": {"Ir": {"isomer_shift_mm_per_s": 2.3, "quadrupole_splitting_mm_per_s": -0.33, "Vzz_1e21_V_per_m2": -1.87, "asymmetry": 0.95, "Vzz_axis": "along a", "contact_hyperfine_field_T": null}}}, "ground_state": {"method": "r²SCAN", "program": "dft", "energy_above_hull_meV_per_atom": 33, "magnetic_order": "ferrimagnetic"}, "notes_on_the_results": {"notes": ["The parameters are for atoms at rest. Velocities are for the γ ray of 73 keV. The splitting has the sign of eQVzz, for the ground level's tabulated quadrupole moment Q of +751 mb (Stone, IAEA, INDC(NDS)-0833, 2021).", "At Ir, a coarser mesh of k-points changes the quadrupole splitting by 0.03 mm/s.", "At Ir the calculation gives a contact hyperfine field of +146.6 T, counted as positive along the crystal's net spin moment.", "By Löwdin's projections in the DFT code, Ir's d orbitals hold 7.95 electrons, and dxy + dx²−y² − (dxz + dyz)/2 − dz² is −0.01, with z along the axis of Vzz. These counts move charge from anions to cations, so they compare only between sites with like neighbours, and to about 0.03 electron. A positive imbalance makes Vzz more positive, but uneven p orbitals, which aren't counted, often outweigh it.", "The isomer shift is against Ir metal, from the density at the nucleus by a straight line that is fitted to the measured shifts of 7 sites. So few sites make the known error itself unsure, and five of them are complex ions, which we calculated in salts of our own choice."]}, "run_times": {"this_property": ["r²SCAN single point with electric field gradients (12 atoms, 1,125 k-points, spin-polarised): 2.4 min on 16 vCPUs (Intel Xeon).", "r²SCAN single point with electric field gradients on a coarser k-mesh as a check (12 atoms, 540 k-points, spin-polarised): 2.1 min on 4 vCPUs (Intel Xeon).", "r²SCAN single point (12 atoms, 540 k-points, spin-polarised): 45 s on 16 vCPUs (AMD EPYC).", "Together these used 59 vCPU-minutes."]}}